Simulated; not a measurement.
{"material": "amorphous SiO₂/largely crystalline HfO₂ with an oxide layer of 75% Dy and 25% Ba", "family": "dipole layers between amorphous silica and largely crystalline hafnia", "design": {"dopant": "Dy", "codopant": "Ba", "share": 25}, "added_cations_1e14_per_cm2": {"Ba": 1.81, "Dy": 5.44}, "method": "Learned potentials made this structure. NEP89 quenched the two films, and PET-MAD relaxed them, and then, with every mass set to 25 u, melted the middle of the stack at 5000 K, held it at 3200 K for 4.5 ps, cooled it to 1400 K in 9 ps and then to 100 K, and relaxed it. r²SCAN in our DFT code at 500 eV (PAW, Γ point, dipole correction) then relaxed it for up to 12 steps, towards 0.12 eV/Å. Atoms tagged 0 stayed where the potentials put them, and those tagged 2 moved as one body. The undoped stacks' and crystalline oxides' values were calculated beforehand in our DFT code, with the same PAW files. A threshold shift is the vacuum step of a blank, which is the same stack with a layer of HfO₂, less this stack's. The learned potential is poor for open 4f shells, so it melted Y in place of Dy, and only the DFT relaxation tells the two apart. There Dy is trivalent, with its 4f electrons held in the core, so their levels are left out of the gap.", "check_against_measurements": "This method missed its check: for six elements, differences between mean shifts were 0.32 V off, where 0.25 was allowed and predicting no change gives 0.44. That supports a large change's direction, and not its size. The other quantities are unchecked. No measured shift was compared for Ba. Measured with Dy alone, in other stacks: about −0.25 V from a 1 nm cap, of which an unknown share reached the interface (Van Elshocht et al., Journal of Vacuum Science and Technology B 27, 209, 2009).", "limits": "There is no silicon channel, gate metal or fixed charge, and the layer was put at the interface by hand. The potentials have no explicit long-range electrostatics. PET-MAD's energies favour large dipoles more than r²SCAN's do, so it probably exaggerates differences between layers. The slab's free faces can set its gap. The melt's height is fixed by an assumed volume for each oxide, which the added thickness mostly repeats.", "note": "This is one small glass. Its step scatters from glass to glass by 0.6 to 1.2 V, depending on the layer, so only the mean of many is a prediction. A state's shares are as our DFT code divides it among the atoms, and another division would give other shares.", "caution": "Some of these results are doubtful; see the notes after them.", "zero_of_the_shifts": "The blank only adds HfO₂ to HfO₂, which should shift nothing, yet its vacuum step lies 0.26 ± 0.05 V from that of the stack with no layer, for an unknown cause. So the zero of these shifts is unsure by about that much, and those from the blank were mostly more negative than the measured ones.", "threshold_shift_of_all_cells_V": {"mean": -0.667, "standard_error": 0.075, "cells": 128, "mean_from_the_stack_with_no_layer": -0.402}, "r2SCAN": {"vacuum_step_hafnia_less_silica_eV": -1.343, "slab_gap_eV": 3.904, "highest_filled_state_shares": {"O": 0.94, "Si": 0.0, "Hf": 0.04, "Ba": 0.0, "Dy": 0.01}, "lowest_empty_state_shares": {"O": 0.39, "Si": 0.0, "Hf": 0.61, "Ba": 0.0, "Dy": 0.0}, "threshold_shift_V": -0.553, "largest_force_left_eV_per_angstrom": 0.109, "dopants": {"Ba": {"effective_coordination_number": 6.83, "oxygen_bond_angstrom": 2.759, "share_of_its_oxygens_on_Si": 0.62, "share_of_its_oxygens_on_Hf": 0.38}, "Dy": {"effective_coordination_number": 5.17, "oxygen_bond_angstrom": 2.264, "share_of_its_oxygens_on_Si": 0.58, "share_of_its_oxygens_on_Hf": 0.42}}, "Si_O_Si_bridges": 42, "oxygens_on_one_Si": 12, "O_O_bonds": 0}, "structure_from_the_learned_potentials": {"cell_angstrom": [10.5, 10.5, 30.0], "elements": "O O O O Si Si O Si Si Si Si O O Si O O O O Si O O O Si O O O Si Si O Si Si Si Si O O O O Si O O O Si O Si O O O O Si O O O O O O Si Si O Si O O O O O Si O O O O Si O O Hf O O O O O O O O O O O O O O Hf O Hf O Hf O O Hf O O O O O Hf Hf O Hf O O O O O Hf O Hf Hf Hf O Hf O Hf O Hf O O O O O O Hf Hf Hf O Hf O O O Hf Hf Hf O O O O Hf Hf O Ba O O Dy O O O O Ba O O O Dy Dy O Dy Dy O Dy", "tags": "1110011010111111010010010010010001010111011110111000001101001110101001011121111211222112221122121211212122222221122212121212111222121121211211121111111111111111111", "positions_angstrom": [[1.913, 4.292, 11.519], [1.627, 7.24, 15.449], [0.248, 4.872, 14.791], [1.158, 9.436, 7.576], [10.282, 9.322, 8.382], [5.746, 7.303, 12.961], [1.816, 8.967, 11.506], [3.871, 9.848, 6.89], [9.309, 5.36, 14.125], [7.702, 5.45, 6.842], [3.549, 0.357, 9.701], [2.578, 6.903, 12.787], [0.967, 6.576, 10.626], [8.76, 8.254, 13.79], [3.498, 7.232, 10.402], [9.044, 4.312, 12.897], [6.388, 6.367, 6.642], [0.455, 0.62, 12.147], [8.786, 3.986, 9.235], [4.925, 8.612, 6.72], [10.281, 4.413, 9.695], [4.45, 1.598, 9.212], [5.206, 7.167, 7.403], [8.626, 1.666, 12.304], [5.641, 7.363, 8.968], [8.546, 9.056, 5.802], [2.161, 7.409, 11.326], [4.771, 2.083, 7.698], [7.656, 3.997, 6.107], [1.206, 4.984, 10.247], [1.164, 9.407, 5.964], [3.706, 4.853, 8.298], [9.131, 0.048, 6.205], [4.743, 5.012, 9.585], [3.899, 6.18, 7.363], [7.986, 3.569, 10.594], [9.299, 10.493, 7.835], [8.1, 3.195, 12.179], [4.92, 8.678, 12.799], [5.722, 6.442, 11.572], [9.624, 7.906, 7.922], [9.558, 0.546, 13.005], [2.756, 4.833, 14.955], [5.633, 2.182, 13.7], [4.27, 10.26, 10.985], [0.422, 7.996, 5.556], [2.026, 0.727, 10.11], [7.187, 7.745, 13.529], [4.927, 6.542, 10.143], [3.931, 3.467, 7.467], [6.352, 2.299, 7.566], [4.395, 0.877, 6.655], [0.125, 0.099, 5.499], [2.744, 9.601, 5.705], [9.863, 0.912, 14.528], [1.027, 10.244, 10.926], [9.46, 7.758, 6.286], [9.059, 9.493, 12.789], [7.792, 2.586, 6.913], [8.871, 6.288, 6.066], [9.555, 6.864, 13.505], [6.679, 3.22, 12.958], [5.0, 6.483, 14.129], [8.246, 1.367, 5.923], [4.482, 10.247, 12.577], [8.867, 2.793, 8.124], [0.598, 2.294, 16.901], [2.251, 5.004, 8.997], [7.91, 5.144, 8.447], [1.508, 5.668, 15.583], [3.472, 9.816, 8.478], [10.412, 9.597, 9.953], [2.085, 2.35, 18.287], [4.718, 9.034, 15.834], [1.453, 9.401, 24.499], [8.315, 5.226, 15.375], [8.601, 4.469, 18.763], [0.536, 7.499, 18.769], [8.162, 2.349, 17.202], [6.696, 5.903, 24.501], [3.143, 9.429, 20.862], [3.274, 4.195, 18.694], [1.768, 7.651, 22.682], [9.511, 9.406, 24.449], [9.507, 5.91, 24.456], [8.687, 0.488, 18.876], [0.417, 9.287, 20.5], [5.548, 0.653, 24.07], [4.298, 4.16, 22.489], [8.14, 5.906, 22.979], [5.573, 9.182, 20.089], [7.255, 9.528, 19.078], [4.298, 0.653, 22.484], [7.024, 4.155, 22.686], [7.07, 5.873, 19.026], [7.023, 0.654, 22.685], [3.082, 5.853, 20.811], [4.254, 5.913, 24.447], [0.759, 9.897, 17.277], [0.746, 3.841, 19.234], [5.552, 4.155, 24.073], [4.473, 0.7, 20.317], [7.022, 7.655, 22.688], [4.529, 4.046, 20.299], [1.771, 0.653, 22.682], [9.55, 0.654, 22.495], [9.51, 2.404, 24.45], [6.697, 9.405, 24.501], [1.768, 4.157, 22.676], [2.886, 9.402, 22.965], [4.255, 9.406, 24.439], [9.898, 0.529, 20.46], [1.71, 9.371, 18.869], [0.305, 0.653, 24.076], [9.549, 4.157, 22.496], [5.548, 7.654, 24.074], [6.2, 6.462, 17.386], [0.306, 4.154, 24.077], [3.042, 7.619, 18.793], [0.303, 7.652, 24.08], [0.423, 5.944, 20.667], [1.452, 5.899, 24.5], [8.407, 9.419, 20.873], [1.453, 2.406, 24.493], [5.747, 2.392, 20.642], [3.21, 2.362, 20.696], [7.335, 2.412, 19.023], [2.888, 5.904, 22.968], [8.138, 9.405, 22.978], [4.255, 2.405, 24.438], [9.756, 4.317, 20.44], [6.697, 2.404, 24.497], [6.008, 0.854, 18.76], [0.996, 1.038, 19.481], [8.14, 2.404, 22.976], [9.726, 7.62, 20.32], [2.887, 2.406, 22.964], [6.067, 4.006, 18.76], [8.707, 2.436, 20.685], [9.55, 7.651, 22.495], [8.368, 5.906, 20.852], [1.772, 5.84, 19.08], [4.233, 7.661, 20.391], [4.297, 7.653, 22.486], [1.864, 2.031, 14.555], [5.557, 6.047, 20.301], [1.179, 5.263, 17.126], [3.179, 8.295, 14.498], [3.386, 2.128, 16.727], [5.691, 0.755, 12.9], [8.733, 8.741, 15.308], [8.152, 7.685, 18.928], [4.996, 4.273, 16.311], [3.35, 0.357, 18.627], [3.233, 10.389, 13.578], [4.215, 2.94, 13.512], [4.96, 0.504, 16.756], [3.491, 4.883, 12.894], [7.093, 9.694, 17.103], [9.667, 3.94, 16.868], [9.395, 0.272, 16.595], [5.885, 1.889, 15.26], [6.632, 7.94, 15.934]]}, "structure_after_r2SCAN": {"cell_angstrom": [10.5, 10.5, 30.0], "elements": "O O O O Si Si O Si Si Si Si O O Si O O O O Si O O O Si O O O Si Si O Si Si Si Si O O O O Si O O O Si O Si O O O O Si O O O O O O Si Si O Si O O O O O Si O O O O Si O O Hf O O O O O O O O O O O O O O Hf O Hf O Hf O O Hf O O O O O Hf Hf O Hf O O O O O Hf O Hf Hf Hf O Hf O Hf O Hf O O O O O O Hf Hf Hf O Hf O O O Hf Hf Hf O O O O Hf Hf O Ba O O Dy O O O O Ba O O O Dy Dy O Dy Dy O Dy", "tags": "1110011010111111010010010010010001010111011110111000001101001110101001011121111211222112221122121211212122222221122212121212111222121121211211121111111111111111111", "positions_angstrom": [[1.928, 4.214, 11.485], [1.673, 7.047, 15.434], [0.259, 4.712, 14.743], [1.158, 9.436, 7.576], [10.282, 9.322, 8.382], [5.788, 7.167, 12.929], [1.851, 8.889, 11.501], [3.871, 9.848, 6.89], [9.336, 5.228, 14.076], [7.702, 5.45, 6.842], [3.575, 0.341, 9.714], [2.628, 6.771, 12.761], [0.975, 6.526, 10.641], [8.803, 8.11, 13.728], [3.521, 7.172, 10.392], [9.058, 4.164, 12.872], [6.388, 6.367, 6.642], [0.489, 0.503, 12.198], [8.786, 3.986, 9.235], [4.925, 8.612, 6.72], [10.279, 4.394, 9.691], [4.45, 1.598, 9.212], [5.206, 7.167, 7.403], [8.65, 1.543, 12.195], [5.641, 7.363, 8.968], [8.546, 9.056, 5.802], [2.193, 7.33, 11.326], [4.771, 2.083, 7.698], [7.656, 3.997, 6.107], [1.208, 4.944, 10.243], [1.164, 9.407, 5.964], [3.706, 4.853, 8.298], [9.131, 0.048, 6.205], [4.769, 4.977, 9.553], [3.899, 6.18, 7.363], [7.976, 3.526, 10.575], [9.299, 10.493, 7.835], [8.106, 3.073, 12.136], [4.966, 8.535, 12.734], [5.756, 6.322, 11.536], [9.624, 7.906, 7.922], [9.542, 0.435, 12.971], [2.766, 4.653, 14.862], [5.654, 2.027, 13.683], [4.304, 10.22, 10.984], [0.422, 7.996, 5.556], [2.057, 0.692, 10.163], [7.232, 7.591, 13.488], [4.95, 6.496, 10.125], [3.931, 3.467, 7.467], [6.352, 2.299, 7.566], [4.395, 0.877, 6.655], [0.125, 0.099, 5.499], [2.744, 9.601, 5.705], [9.786, 0.809, 14.502], [1.062, 10.176, 10.942], [9.46, 7.758, 6.286], [9.061, 9.376, 12.745], [7.792, 2.586, 6.913], [8.871, 6.288, 6.066], [9.599, 6.722, 13.433], [6.702, 3.064, 12.946], [5.035, 6.352, 14.094], [8.246, 1.367, 5.923], [4.532, 10.108, 12.569], [8.867, 2.793, 8.124], [0.589, 2.056, 16.859], [2.251, 5.004, 8.997], [7.91, 5.144, 8.447], [1.528, 5.475, 15.536], [3.472, 9.816, 8.478], [10.436, 9.574, 9.955], [2.072, 2.076, 18.241], [4.812, 8.793, 15.804], [1.465, 9.112, 24.436], [8.342, 5.122, 15.331], [8.625, 4.21, 18.681], [0.543, 7.22, 18.722], [8.169, 2.095, 17.138], [6.707, 5.614, 24.439], [3.141, 9.146, 20.793], [3.294, 3.93, 18.641], [1.779, 7.362, 22.619], [9.522, 9.117, 24.386], [9.519, 5.621, 24.393], [8.686, 0.232, 18.822], [0.41, 9.008, 20.44], [5.56, 0.364, 24.007], [4.309, 3.871, 22.426], [8.151, 5.617, 22.917], [5.575, 8.895, 20.013], [7.266, 9.255, 19.022], [4.309, 0.364, 22.421], [7.035, 3.866, 22.623], [7.076, 5.598, 18.967], [7.034, 0.365, 22.623], [3.088, 5.573, 20.751], [4.265, 5.624, 24.384], [0.742, 9.65, 17.248], [0.767, 3.566, 19.19], [5.563, 3.866, 24.01], [4.469, 0.414, 20.245], [7.033, 7.366, 22.625], [4.545, 3.768, 20.24], [1.782, 0.364, 22.619], [9.562, 0.366, 22.433], [9.521, 2.115, 24.388], [6.708, 9.116, 24.439], [1.78, 3.868, 22.613], [2.897, 9.113, 22.903], [4.266, 9.117, 24.376], [9.898, 0.25, 20.4], [1.708, 9.099, 18.816], [0.317, 0.364, 24.014], [9.561, 3.868, 22.434], [5.559, 7.365, 24.011], [6.208, 6.208, 17.338], [0.317, 3.865, 24.014], [3.056, 7.329, 18.731], [0.315, 7.363, 24.017], [0.421, 5.665, 20.609], [1.464, 5.61, 24.437], [8.406, 9.146, 20.808], [1.464, 2.118, 24.43], [5.753, 2.107, 20.579], [3.215, 2.079, 20.62], [7.354, 2.132, 18.959], [2.9, 5.616, 22.906], [8.149, 9.116, 22.915], [4.267, 2.116, 24.375], [9.76, 4.04, 20.376], [6.708, 2.115, 24.434], [6.017, 0.572, 18.7], [1.011, 0.754, 19.446], [8.152, 2.115, 22.913], [9.73, 7.339, 20.257], [2.898, 2.117, 22.901], [6.084, 3.732, 18.713], [8.718, 2.162, 20.625], [9.562, 7.362, 22.433], [8.366, 5.615, 20.788], [1.782, 5.562, 19.037], [4.244, 7.382, 20.326], [4.309, 7.364, 22.423], [1.874, 1.84, 14.518], [5.563, 5.776, 20.235], [1.216, 5.007, 17.066], [3.249, 8.103, 14.486], [3.38, 1.868, 16.691], [5.759, 0.587, 12.916], [8.798, 8.564, 15.253], [8.161, 7.41, 18.865], [4.919, 4.07, 16.311], [3.367, 0.064, 18.55], [3.3, 10.214, 13.603], [4.227, 2.757, 13.45], [4.989, 0.271, 16.699], [3.536, 4.732, 12.833], [7.156, 9.443, 17.048], [9.655, 3.698, 16.78], [9.374, 0.02, 16.537], [5.88, 1.742, 15.249], [6.708, 7.68, 15.893]]}, "notes_on_the_results": {"known_limit": "Where our DFT code holds a lanthanide's 4f shell in the core, it uses pslibrary's PAW files with an added f projector. That projector was set by agreement with VASP, so a repeat in VASP isn't wholly independent. "}, "run_times": ["melt and quench of 2 cells with the learned potential PET-MAD, 64 runs (163 atoms): 2,041 to 4,757 s each on 4 vCPUs (AMD EPYC, Intel Xeon).", "r²SCAN relaxation in our DFT code, 128 runs (163 atoms): 119 to 1,450 s each on 16 vCPUs (AMD EPYC, Intel Xeon).", "HSE06 single point in our DFT code, 4 runs (163 atoms): 458 to 1,595 s each on 16 vCPUs (AMD EPYC, Intel Xeon)."]}